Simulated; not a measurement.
{"formula": "K4AgF5", "space_group": "I4/m", "property": "spin–orbit splittings at the band edges", "method": {"name": "r²SCAN with spin–orbit coupling", "program": "dft", "known_error": "In our tests on 11 semiconductors with no atom heavier than tellurium, r²SCAN's split-off energies were typically 5% under the measured ones (in Carrier and Wei, arXiv:cond-mat/0403409), while its gaps are usually too narrow, and its spin splittings have had only one test against measurement (Sakano et al., arXiv:1205.3005)."}, "notes": ["The bands, and so the gap, were made self-consistent with spin–orbit coupling, with no atom moved.", "The crystal has an inversion, which with time reversal keeps every level twofold, so no band's spins are split.", "Coordinates of k are in the reciprocal axes of the conventional cell.", "The remaining notes are on the crystal's structure and ground state.", "r²SCAN puts Cu's and Ag's filled d levels too high, so such a compound's gap is typically 1 to 2 eV too narrow, and can close."], "structure": {"cell": {"a": 8.242, "c": 5.258}, "sites": [["K", "8h", 0.2037, 0.4009, 0], ["Ag", "2a", 0, 0, 0], ["F", "2b", 0, 0, 0.5], ["F", "8h", 0.0931, 0.7122, 0]], "relaxed_in": "r²SCAN", "starting_structure": "a calculated one from the Alexandria database"}, "values": {"r²SCAN_gap_without_the_coupling_eV": 3.33, "r²SCAN_gap_with_the_coupling_eV": 3.28, "valence_top_at": "zone-boundary point k = (0.5, 0.5, 0.5)", "conduction_bottom_at": "Γ", "valence_spin_splitting_meV": 0, "valence_spin_splitting_coefficient_α_eV_Å": 0, "conduction_spin_splitting_meV": 0, "conduction_spin_splitting_coefficient_α_eV_Å": 0}, "ground_state": {"method": "r²SCAN", "program": "dft", "energy_above_hull_meV_per_atom": 19, "magnetic_order": "none"}, "notes_on_the_results": {"notes": ["Without the coupling, neither edge is a threefold level that lies clear of the other bands, so no split-off energy is given."]}, "run_times": {"this_property": ["r²SCAN+SOC single point with band energies (10 atoms, 48 k-points, with a search for the band edges over many further k-points): 9 s on 16 vCPUs (Intel Xeon)."]}}